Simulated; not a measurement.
{"property": "binding of a point defect to a dislocation", "host": "Si", "host_structure": "diamond-cubic", "dislocation": "perfect 60° dislocation", "burgers_vector": "1/2⟨110⟩, 3.85 Å long", "line": "⟨110⟩", "glide_plane": "{111}", "form": "glide set, with a 5/7 ring and its core atoms paired along the line (rings as seen along the line)", "defect": "Zn in place of Si", "series": ["Substitutes for Si, and its vacancy, at the perfect 60° dislocation (glide set) in Si, by defect", "Zn in place of Si at the dislocations of Si, by dislocation", "Substitutional Zn at the perfect 60° dislocation (glide set) in diamond-cubic elements, by host"], "definition": "The defect's energy in the perfect crystal less that at its best place found at the core, each over the same cell without it, so that a positive value means attraction. The defect is defined by the atoms added and removed, and may take any shape. The main value has the Fermi level at the middle of each method's own gap, and on each side the charge that HSE06 makes stable there, among those found. The cores' own bands keep their filling.", "cell": "A periodic cell of 576 atoms, 15.4 Å long along the line, has two straight dislocations of opposite sign. Each lies 18 Å from the nearest other, and the cell was strained to cancel its mean stress, except along the line. They were begun undissociated, and the cell is too small for widely split partials. One dislocation takes the defect.", "method": "Plane-wave PAW DFT in our DFT code, at 0 K, with no vibrations or spin–orbit coupling. Every run has a cutoff of 330 eV (the middle of its fade, and below the program's default for many elements) and Gaussian smearing of 0.01 eV. r²SCAN relaxed the structures, at its own lattice. The values in HSE06 and a dielectric-dependent r²SCAN hybrid (8.5% exact exchange, which is 1/ε∞ in r²SCAN) are single points on those. Each supercell's energy follows our DFT code's search for lower electronic states, magnetic ones included. The reference is a perfect supercell of 576 atoms with the same length along the line. Forces are under 0.02 eV/Å, at the k-point (¼, ¼, ¼). Charged cells have Kumagai and Oba's correction, with r²SCAN's static permittivity (a mean of 11.7), and the two cells are aligned by the potential at the atoms farthest from the cores. A charge counts only where our own test finds its carriers bound to the defect, and not spread through the cell or along a core. A carrier that only a hybrid's own relaxation would trap is missed.", "search": "At the core the learned potential PET-MAD made 79 relaxations, from unlike sites and from random leaps. At each charge of the main search another learned potential relaxed 59 starts. DFT relaxed 19 structures: the lowest of those and some sites picked for their strain or bonding, and at other charges its own lowest and some with a bond opened. The perfect crystal was searched likewise, with 9 in DFT.", "known_errors": "This kind of calculation missed its small check against measurements. In Si, r²SCAN binds neutral O 44% and neutral B 90% more strongly than measured, and neutral Au 53% more weakly, though measurements average over sites. A weaker check of sites, mostly against images of nitride alloys, passed with 9 of 10: in eight cases in GaN, AlN and diamond (four from one experiment) r²SCAN puts the solute on the observed side of the core, as its size alone would, and in GaN it picks the dislocation that gathers more Al, but not the one that gathers more Mg. Binding energies in other hosts, and the charge levels, are unchecked. In 15 repeats, a cell with 1.8 times the atoms changed r²SCAN's binding by 0.025 eV (3%) on average, and by up to 0.08 eV (20%) for a charged dopant in GaAs. In 5, a longer line changed it by 0.016 eV (1%) on average. In 29 random cases, two searches from different seeds, one twice as wide and neither with exchanges of atoms, gave main values within 0.05 eV in 25. For a vacancy and an interstitial in SiC they differed by 0.6 and 0.7 eV (19 and 66%). In 6 cases the energy at some charge differed by over 0.1 eV, so the other charges and the levels are less sure. On 67 bindings in 14 semiconductors, r²SCAN in VASP differed by 0.024 eV (2%) on average, and at most by 0.18 eV (43%), for Cu in InP. That leaves out five in which VASP ended in another spin state, and those in which it gave no value. In 58 tests of r²SCAN, PBEsol and RPBE on small cells, these settings gave forces within 0.5% of those at 600 eV with the default cores.", "doubts": ["Some of these results are doubtful; see the notes after them."], "charge": {"at_the_core": 0, "in_the_perfect_crystal": -1}, "binding_energy_eV": {"r²SCAN": 1.07, "HSE06": 1.21, "dielectric-dependent r²SCAN hybrid": 1.11}, "agreement": "All find attraction. They span 0.14 eV, or 12% of their mean size.", "by_charge": {"+2": {"r²SCAN at the core": "leaves holes in a band", "r²SCAN in the perfect crystal": "4 Si at 2.35–2.40 Å, 0.0 μB, and metastable, as freeing carriers to a band gains 0.10 eV"}, "+1": {"r²SCAN at the core": "leaves holes in a band", "r²SCAN in the perfect crystal": "4 Si at 2.36–2.42 Å, 1.0 μB"}, "0": {"r²SCAN at the core": "4 Si at 2.31–2.47 Å, 0.0 μB", "r²SCAN in the perfect crystal": "4 Si at 2.36–2.39 Å, 0.0 μB", "binding_eV": {"r²SCAN": 1.3, "HSE06": 1.56}}, "−1": {"r²SCAN at the core": "4 Si at 2.46–2.51 Å, 1.0 μB", "r²SCAN in the perfect crystal": "4 Si at 2.34–2.45 Å, 1.0 μB", "binding_eV": {"r²SCAN": 0.93, "HSE06": 1.04}}, "−2": {"r²SCAN at the core": "4 Si at 2.38–2.50 Å, 0.0 μB", "r²SCAN in the perfect crystal": "4 Si at 2.33–2.34 Å, 0.0 μB", "binding_eV": {"r²SCAN": 0.97, "HSE06": 1.08}}}, "charge_levels": {"about": "Transitions between the charges that count, in eV above the perfect crystal's valence edge, so with no shallow, hydrogen-like ones. HSE06 has only the charges that r²SCAN makes stable, or nearly so, in or near its gap, at the core or in the crystal. The core's are given only within the window in which the clean core stays neutral, as judged by the clean array's bands and by opening a bond to trap two carriers.", "r²SCAN": {"crystal's_gap": 0.77, "in_the_perfect_crystal": {"+1/0": 0.01, "0/−1": 0.16, "−1/−2": 0.45}, "window": [0.21, 0.34], "at_the_core": "none found", "binding_eV_with_the_Fermi_level_at_the_window's_ends": [1.25, 1.12]}, "HSE06": {"crystal's_gap": 1.15, "in_the_perfect_crystal": {"+1/0": 0.04, "0/−1": 0.23, "−1/−2": 0.65}, "window": [0.23, 0.73], "at_the_core": {"0/−2": 0.68}, "binding_eV_with_the_Fermi_level_at_the_window's_ends": [1.56, 1.08]}}, "by_place": {"about": "r²SCAN's binding at each unlike place that it relaxed, with the charge 0 there and in the perfect crystal. It leaves out 3 where the defect didn't hold that charge or the other dislocation changed, which may be lower.", "columns": ["x from the core's middle (Å)", "y", "the clean site's volume (% over the crystal's)", "nearest atoms", "binding (eV)"], "rows": [[-1.0, 2.4, -0.3, "4 Si at 2.31–2.47 Å", 1.3], [-0.6, 0.4, 2.6, "4 Si at 2.34–2.48 Å", 1.15], [-1.8, 3.7, -9.1, "4 Si at 2.25–2.44 Å", 0.67], [-9.8, 8.7, 0.2, "4 Si at 2.33–2.38 Å", 0.26, "between the dislocations"]]}, "structures_in_r²SCAN": {"about": "Of the main states. Atoms are given in Å from the guest, with z along the line, and at the core y normal to {111}. The crystal's nearest neighbours are 2.36 Å apart. A Löwdin charge depends on its basis, and suits only a comparison of the two places.", "clean_core": {"period_ang": 7.7, "in_7.70_ang_of_line": {"rings_of_3_4_5_or_7_atoms": {"5": 5, "7": 6}, "atoms_without_their_four_usual_neighbours": {}}, "shortest_and_longest_bonds_ang": {"Si–Si": [2.28, 2.54]}, "least_and_greatest_bond_angle_deg": [91, 138]}, "at_the_core": {"ang_from_the_core's_middle": 2.6, "side": "the extra half-plane's (compressed)", "clean_site's_Voronoi_volume_percent_over_the_crystal's": -0.3, "clean_site's_neighbours": {"Si": 4}, "electron's_potential_energy_at_the_clean_site_over_the_far_atoms'_eV": 0.26, "nearest_atoms": "4 Si at 2.31–2.47 Å", "ang_off_its_site": 0.3, "host_atoms_that_moved_over_0.3_bonds": 0, "Lowdin_charge_e": 1.23, "moment_added_to_the_cell_muB": 0.0, "atoms": ["Zn 0.00 0.00 0.00", "Si -1.15 1.09 1.67", "Si 0.51 -2.04 1.06", "Si 1.97 0.96 -1.05", "Si -0.65 1.10 -2.11", "Si 2.96 0.16 0.96", "Si -2.79 0.07 -1.96", "Si -1.36 -3.12 0.23", "Si -0.03 0.36 3.54", "Si 2.74 -2.17 0.70", "Si -3.13 0.01 1.84", "Si -2.46 -2.27 -1.77", "Si 2.10 1.05 3.01", "Si -1.14 3.37 1.56", "Si 0.42 -1.89 3.44", "Si 2.12 3.26 -0.71", "Si -2.66 -2.34 2.05", "Si -4.11 0.82 -0.14", "Si -1.05 3.37 -2.28", "Si 0.07 0.43 -4.21"]}, "in_the_perfect_crystal": {"nearest_atoms": "4 Si at 2.34–2.45 Å", "ang_off_its_site": 0.08, "host_atoms_that_moved_over_0.3_bonds": 0, "Lowdin_charge_e": 1.25, "moment_added_to_the_cell_muB": 1.0, "guest's_Hirshfeld_moment_muB": 0.12, "charge_correction_eV": 0.07, "atoms": ["Zn 0.00 0.00 0.00", "Si 1.17 -0.82 1.84", "Si -2.18 -0.83 -0.11", "Si 0.07 2.34 -0.12", "Si 1.15 -0.79 -2.01", "Si -1.05 3.11 1.81", "Si -3.29 -0.04 1.82", "Si 0.06 -0.04 3.77", "Si 1.16 -3.16 1.90", "Si -2.22 -3.16 -0.06", "Si 3.37 -0.03 1.89", "Si -3.32 -0.03 -1.98", "Si 1.13 -3.14 -1.97", "Si 2.25 3.16 -0.07", "Si -1.07 3.15 -1.99", "Si 3.36 -0.01 -1.97", "Si 0.03 -0.01 -3.90"]}}, "notes_on_the_results": {"doubts": ["In r²SCAN the clean cell would itself take up charge at that Fermi level, so the neutral line isn't the true reference there."]}, "run_times": ["r²SCAN relaxation of the host alone in the dipole's cell, with a search for lower electronic states, in our DFT code (576 atoms): 521 s on 32 vCPUs (Intel Xeon).", "a search of a defect's sites and shapes, with the learned potential PET-MAD, 2 runs (576 atoms): 184 to 314 s each on 16 vCPUs (AMD EPYC).", "r²SCAN relaxation of the defect in the dipole's cell, with a search for lower electronic states, in our DFT code, 19 runs (576 atoms): 26 to 89 s each on one H100.", "relaxations with a learned potential, and not DFT, 10 runs (576 atoms): 4 to 13 s each on one shared H100.", "r²SCAN relaxation of the host after the guest has left, in the dipole's cell, with a search for lower electronic states, in our DFT code (576 atoms): 28 s on one H100.", "HSE06 single point of the defect in the dipole's cell, with a search for lower electronic states, in our DFT code, 3 runs (576 atoms): 50 to 61 s each on one H100.", "HSE06 single point of the host alone in the dipole's cell, with a search for lower electronic states, in our DFT code (576 atoms): 46 s on one H200.", "r²SCAN relaxation of carriers that the clean core traps, in the dipole's cell, with a search for lower electronic states, in our DFT code, 2 runs (576 atoms): 480 to 506 s each on 32 vCPUs (AMD EPYC).", "dielectric-dependent r²SCAN hybrid single point of the defect in the dipole's cell, with a search for lower electronic states, in our DFT code (576 atoms): 62 s on one H100.", "dielectric-dependent r²SCAN hybrid single point of the host alone in the dipole's cell, with a search for lower electronic states, in our DFT code (576 atoms): 60 s on one H200.", "r²SCAN relaxation of the host alone in the perfect supercell, with a search for lower electronic states, in our DFT code (576 atoms): 321 s on 32 vCPUs (AMD EPYC).", "r²SCAN relaxation of the defect in the perfect supercell, with a search for lower electronic states, in our DFT code, 9 runs (576 atoms): 27 to 103 s each on one H100.", "HSE06 single point of the defect in the perfect supercell, with a search for lower electronic states, in our DFT code, 5 runs (576 atoms): 48 to 642 s each on one H100.", "HSE06 single point of the host alone in the perfect supercell, with a search for lower electronic states, in our DFT code (576 atoms): 47 s on one H100.", "dielectric-dependent r²SCAN hybrid single point of the defect in the perfect supercell, with a search for lower electronic states, in our DFT code (576 atoms): 71 s on one H100.", "dielectric-dependent r²SCAN hybrid single point of the host alone in the perfect supercell, with a search for lower electronic states, in our DFT code (576 atoms): 56 s on one H200."]}